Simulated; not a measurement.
{"material": "amorphous SiO₂/largely crystalline HfO₂ with an oxide layer of 75% Tb and 25% Mg", "family": "dipole layers between amorphous silica and largely crystalline hafnia", "design": {"dopant": "Tb", "codopant": "Mg", "share": 25}, "added_cations_1e14_per_cm2": {"Mg": 1.81, "Tb": 5.44}, "method": "Learned potentials made this structure. NEP89 quenched the two films, and PET-MAD relaxed them, and then, with every mass set to 25 u, melted the middle of the stack at 5000 K, held it at 3200 K for 4.5 ps, cooled it to 1400 K in 9 ps and then to 100 K, and relaxed it. r²SCAN in our DFT code at 500 eV (PAW, Γ point, dipole correction) then relaxed it for up to 12 steps, towards 0.12 eV/Å. Atoms tagged 0 stayed where the potentials put them, and those tagged 2 moved as one body. The undoped stacks' and crystalline oxides' values were calculated beforehand in our DFT code, with the same PAW files. A threshold shift is the vacuum step of a blank, which is the same stack with a layer of HfO₂, less this stack's. The learned potential is poor for open 4f shells, so it melted Y in place of Tb, and only the DFT relaxation tells the two apart. There Tb is trivalent, with its 4f electrons held in the core, so their levels are left out of the gap.", "check_against_measurements": "This method missed its check: for six elements, differences between mean shifts were 0.32 V off, where 0.25 was allowed and predicting no change gives 0.44. That supports a large change's direction, and not its size. The other quantities are unchecked. No measured shift was compared for Tb.", "limits": "There is no silicon channel, gate metal or fixed charge, and the layer was put at the interface by hand. The potentials have no explicit long-range electrostatics. PET-MAD's energies favour large dipoles more than r²SCAN's do, so it probably exaggerates differences between layers. The slab's free faces can set its gap. The melt's height is fixed by an assumed volume for each oxide, which the added thickness mostly repeats.", "note": "This is one small glass. Its step scatters from glass to glass by 0.6 to 1.2 V, depending on the layer, so only the mean of many is a prediction. A state's shares are as our DFT code divides it among the atoms, and another division would give other shares.", "caution": "Some of these results are doubtful; see the notes after them.", "zero_of_the_shifts": "The blank only adds HfO₂ to HfO₂, which should shift nothing, yet its vacuum step lies 0.26 ± 0.05 V from that of the stack with no layer, for an unknown cause. So the zero of these shifts is unsure by about that much, and those from the blank were mostly more negative than the measured ones.", "threshold_shift_of_all_cells_V": {"mean": -0.389, "standard_error": 0.071, "cells": 128, "mean_from_the_stack_with_no_layer": -0.124}, "r2SCAN": {"vacuum_step_hafnia_less_silica_eV": -0.266, "slab_gap_eV": 3.834, "highest_filled_state_shares": {"O": 0.95, "Si": 0.0, "Hf": 0.05, "Tb": 0.0, "Mg": 0.0}, "lowest_empty_state_shares": {"O": 0.46, "Si": 0.0, "Hf": 0.53, "Tb": 0.01, "Mg": 0.0}, "threshold_shift_V": -1.357, "largest_force_left_eV_per_angstrom": 0.095, "dopants": {"Mg": {"effective_coordination_number": 4.17, "oxygen_bond_angstrom": 2.04, "share_of_its_oxygens_on_Si": 0.89, "share_of_its_oxygens_on_Hf": 0.11}, "Tb": {"effective_coordination_number": 5.29, "oxygen_bond_angstrom": 2.278, "share_of_its_oxygens_on_Si": 0.46, "share_of_its_oxygens_on_Hf": 0.62}}, "Si_O_Si_bridges": 39, "oxygens_on_one_Si": 18, "O_O_bonds": 0}, "structure_from_the_learned_potentials": {"cell_angstrom": [10.5, 10.5, 29.0], "elements": "O Si O Si O O O Si Si Si Si O O O O O O O Si O O O O O O O O Si Si O O O Si Si Si Si O O O O O Si O Si Si O O Si O O O Si Si Si O O Si O O O O O O O O O O Si Si O O Si O O O O Hf O Hf O Hf O O O O O O O Hf O O O O Hf O Hf Hf Hf Hf Hf O O O O O O O O Hf Hf O O O O O O O O Hf Hf O O Hf O Hf O O Hf O Hf O Hf O O Hf O Hf O Hf Hf O Hf O O Tb Mg O O O O O O O Tb Tb O Mg O Tb Tb O O Tb", "tags": "1110001101110111100011001101110100101100111100011110000000010000010000011221121111111212211212212211222212111121112221121222222221121121221211221111111111111111111", "positions_angstrom": [[3.302, 0.682, 13.085], [10.146, 1.463, 15.723], [0.456, 2.221, 14.554], [8.991, 2.382, 6.46], [5.299, 9.043, 7.36], [9.316, 6.219, 5.374], [6.585, 2.918, 17.598], [3.225, 6.045, 14.046], [4.609, 7.704, 7.942], [0.723, 5.511, 10.522], [0.544, 9.127, 15.901], [1.901, 9.869, 10.197], [9.418, 9.768, 7.722], [0.264, 4.965, 11.952], [6.942, 5.616, 9.769], [5.539, 5.887, 11.76], [4.396, 5.065, 9.697], [3.86, 3.095, 8.248], [1.38, 1.75, 6.819], [6.755, 5.609, 5.367], [7.1, 5.697, 16.502], [4.889, 7.605, 9.56], [10.026, 8.776, 5.373], [5.055, 3.831, 6.108], [3.21, 1.539, 15.998], [6.015, 1.712, 14.58], [8.08, 2.36, 7.814], [6.254, 2.838, 13.501], [1.024, 8.612, 10.844], [5.67, 0.525, 11.64], [10.437, 7.407, 7.572], [3.734, 7.354, 13.252], [5.292, 5.45, 6.04], [2.692, 6.386, 6.391], [2.581, 0.7, 9.515], [8.342, 5.941, 9.0], [2.732, 4.679, 13.394], [9.749, 5.557, 9.715], [0.071, 2.704, 6.733], [8.96, 0.892, 5.756], [1.854, 4.512, 9.806], [4.249, 1.282, 11.951], [8.146, 0.947, 10.428], [7.309, 0.824, 11.812], [9.948, 10.167, 6.224], [8.339, 5.241, 7.559], [8.464, 3.611, 5.541], [7.336, 1.66, 9.116], [7.467, 2.355, 12.475], [6.363, 2.712, 9.766], [2.215, 4.082, 16.326], [4.161, 2.634, 6.726], [5.199, 0.071, 7.874], [8.218, 5.172, 5.94], [0.951, 0.298, 6.221], [2.693, 2.35, 6.054], [10.4, 7.28, 5.941], [2.547, 5.174, 7.484], [3.906, 0.121, 8.853], [10.11, 8.765, 10.049], [8.208, 7.57, 8.841], [5.4, 6.366, 7.407], [3.919, 6.022, 5.357], [6.625, 0.3, 8.582], [1.715, 1.569, 8.383], [3.242, 1.655, 10.701], [4.995, 1.237, 6.748], [9.597, 8.398, 8.572], [3.162, 4.442, 8.812], [3.12, 7.67, 7.285], [1.366, 6.71, 5.54], [5.478, 6.242, 10.205], [10.006, 4.029, 17.586], [1.927, 9.794, 23.639], [1.928, 6.297, 23.643], [0.504, 9.074, 17.51], [2.856, 2.631, 17.562], [1.925, 2.794, 23.639], [6.497, 1.106, 18.578], [4.54, 7.624, 17.355], [3.319, 0.355, 19.9], [0.457, 6.351, 20.031], [4.258, 1.089, 18.306], [2.278, 6.525, 15.296], [10.271, 7.794, 15.331], [4.332, 4.547, 21.629], [5.54, 6.206, 19.898], [9.582, 4.552, 21.628], [3.078, 8.045, 23.214], [6.174, 10.482, 16.89], [2.047, 1.698, 19.177], [9.585, 8.044, 21.63], [2.055, 9.376, 15.378], [3.074, 1.045, 23.212], [6.853, 1.047, 21.826], [9.768, 4.813, 19.432], [0.492, 9.795, 22.11], [5.743, 6.296, 22.114], [1.179, 8.001, 19.049], [5.255, 8.046, 19.199], [9.578, 1.051, 21.627], [1.607, 4.547, 21.825], [9.618, 9.799, 23.578], [9.616, 2.799, 23.579], [7.869, 4.701, 18.947], [9.62, 6.296, 23.585], [8.429, 0.879, 18.818], [5.493, 9.997, 19.908], [6.607, 10.287, 14.969], [5.926, 4.308, 19.13], [6.857, 4.548, 21.823], [5.82, 2.582, 20.016], [10.481, 2.951, 19.968], [2.008, 6.574, 17.892], [4.328, 1.046, 21.629], [7.179, 6.296, 23.642], [4.369, 9.797, 23.587], [7.532, 8.412, 15.145], [3.589, 5.901, 16.851], [8.324, 1.047, 23.211], [3.103, 9.007, 19.073], [4.369, 6.294, 23.582], [8.328, 8.046, 23.213], [1.612, 8.046, 21.823], [3.074, 4.544, 23.213], [7.176, 2.798, 23.64], [6.859, 8.045, 21.825], [5.739, 2.798, 22.113], [7.178, 9.795, 23.64], [10.361, 1.123, 19.151], [0.428, 1.45, 17.178], [5.74, 9.795, 22.114], [8.263, 6.67, 13.006], [0.715, 9.913, 19.972], [0.489, 2.797, 22.11], [4.554, 5.649, 15.036], [8.326, 4.547, 23.213], [1.603, 1.046, 21.822], [8.209, 3.908, 16.706], [0.491, 6.297, 22.113], [7.044, 8.136, 18.398], [8.02, 7.354, 16.934], [4.334, 8.052, 21.632], [4.366, 2.796, 23.582], [0.476, 5.664, 16.26], [5.476, 3.854, 10.903], [1.418, 7.034, 10.509], [0.842, 8.82, 12.433], [4.849, 2.802, 12.5], [8.64, 2.063, 15.847], [10.029, 10.32, 15.311], [4.88, 9.507, 14.698], [9.303, 4.797, 15.154], [3.867, 9.946, 16.603], [6.158, 6.558, 13.81], [6.722, 4.328, 13.812], [2.986, 9.184, 13.608], [7.785, 10.252, 12.959], [8.989, 4.616, 13.088], [2.483, 2.707, 14.264], [4.175, 4.263, 18.026], [9.637, 6.619, 17.825], [9.275, 8.506, 13.457]]}, "structure_after_r2SCAN": {"cell_angstrom": [10.5, 10.5, 29.0], "elements": "O Si O Si O O O Si Si Si Si O O O O O O O Si O O O O O O O O Si Si O O O Si Si Si Si O O O O O Si O Si Si O O Si O O O Si Si Si O O Si O O O O O O O O O O Si Si O O Si O O O O Hf O Hf O Hf O O O O O O O Hf O O O O Hf O Hf Hf Hf Hf Hf O O O O O O O O Hf Hf O O O O O O O O Hf Hf O O Hf O Hf O O Hf O Hf O Hf O O Hf O Hf O Hf Hf O Hf O O Tb Mg O O O O O O O Tb Tb O Mg O Tb Tb O O Tb", "tags": "1110001101110111100011001101110100101100111100011110000000010000010000011221121111111212211212212211222212111121112221121222222221121121221211221111111111111111111", "positions_angstrom": [[3.215, 0.815, 13.022], [10.01, 1.735, 15.462], [0.286, 2.48, 14.256], [8.991, 2.382, 6.46], [5.299, 9.043, 7.36], [9.316, 6.219, 5.374], [6.452, 3.198, 17.338], [3.204, 6.241, 13.77], [4.609, 7.704, 7.942], [0.744, 5.528, 10.497], [0.354, 9.421, 15.746], [1.901, 9.882, 10.158], [9.418, 9.768, 7.722], [0.305, 5.003, 11.932], [6.931, 5.613, 9.754], [5.571, 5.875, 11.763], [4.386, 5.087, 9.69], [3.86, 3.095, 8.248], [1.38, 1.75, 6.819], [6.755, 5.609, 5.367], [7.111, 6.076, 16.153], [4.892, 7.621, 9.558], [10.026, 8.776, 5.373], [5.055, 3.831, 6.108], [3.11, 1.797, 15.79], [5.911, 1.78, 14.465], [8.08, 2.36, 7.814], [6.169, 2.964, 13.477], [1.05, 8.621, 10.806], [5.607, 0.652, 11.58], [10.437, 7.407, 7.572], [3.7, 7.539, 12.969], [5.292, 5.45, 6.04], [2.692, 6.386, 6.391], [2.584, 0.718, 9.504], [8.342, 5.941, 9.0], [2.762, 4.856, 13.129], [9.746, 5.556, 9.714], [0.071, 2.704, 6.733], [8.96, 0.892, 5.756], [1.842, 4.506, 9.783], [4.19, 1.402, 11.918], [8.133, 1.052, 10.402], [7.234, 0.98, 11.75], [9.948, 10.167, 6.224], [8.339, 5.241, 7.559], [8.464, 3.611, 5.541], [7.309, 1.683, 9.084], [7.344, 2.544, 12.361], [6.303, 2.733, 9.671], [2.117, 4.337, 16.095], [4.161, 2.634, 6.726], [5.199, 0.071, 7.874], [8.218, 5.172, 5.94], [0.951, 0.298, 6.221], [2.693, 2.35, 6.054], [10.4, 7.28, 5.941], [2.547, 5.174, 7.484], [3.906, 0.121, 8.853], [10.106, 8.766, 10.051], [8.208, 7.57, 8.841], [5.4, 6.366, 7.407], [3.919, 6.022, 5.357], [6.625, 0.3, 8.582], [1.715, 1.569, 8.383], [3.203, 1.729, 10.644], [4.995, 1.237, 6.748], [9.597, 8.398, 8.572], [3.162, 4.442, 8.812], [3.12, 7.67, 7.285], [1.366, 6.71, 5.54], [5.464, 6.258, 10.222], [9.883, 4.279, 17.33], [1.871, 10.048, 23.366], [1.872, 6.55, 23.37], [0.197, 9.401, 17.349], [2.786, 2.904, 17.34], [1.869, 3.047, 23.366], [6.396, 1.383, 18.332], [4.515, 7.81, 17.134], [3.188, 0.606, 19.661], [0.447, 6.548, 19.767], [4.164, 1.386, 18.102], [2.207, 6.753, 14.978], [10.083, 8.055, 15.22], [4.276, 4.8, 21.356], [5.501, 6.481, 19.655], [9.525, 4.806, 21.355], [3.021, 8.298, 22.942], [6.052, 10.653, 16.716], [1.942, 1.968, 18.921], [9.529, 8.298, 21.357], [1.88, 9.595, 15.263], [3.018, 1.298, 22.939], [6.796, 1.3, 21.553], [9.66, 5.066, 19.169], [0.435, 10.048, 21.837], [5.686, 6.55, 21.841], [1.022, 8.248, 18.792], [5.242, 8.307, 18.931], [9.522, 1.304, 21.354], [1.551, 4.8, 21.552], [9.562, 10.052, 23.305], [9.56, 3.052, 23.306], [7.755, 4.992, 18.633], [9.564, 6.55, 23.312], [8.334, 1.157, 18.54], [5.42, 10.258, 19.645], [6.438, 10.366, 14.806], [5.82, 4.577, 18.9], [6.8, 4.801, 21.55], [5.766, 2.844, 19.763], [10.38, 3.196, 19.687], [1.912, 6.962, 17.562], [4.272, 1.299, 21.356], [7.123, 6.549, 23.369], [4.313, 10.051, 23.314], [7.449, 8.566, 14.891], [3.491, 6.169, 16.607], [8.267, 1.3, 22.938], [3.009, 9.313, 18.718], [4.313, 6.547, 23.31], [8.272, 8.299, 22.94], [1.556, 8.299, 21.55], [3.018, 4.797, 22.94], [7.119, 3.052, 23.367], [6.803, 8.298, 21.552], [5.682, 3.051, 21.84], [7.122, 10.048, 23.367], [10.272, 1.373, 18.871], [0.317, 1.726, 16.897], [5.684, 10.048, 21.841], [8.271, 6.755, 12.814], [0.704, 10.186, 19.722], [0.433, 3.05, 21.837], [4.465, 5.841, 14.844], [8.27, 4.8, 22.94], [1.547, 1.299, 21.55], [8.088, 4.182, 16.437], [0.435, 6.551, 21.84], [7.041, 8.397, 18.161], [8.08, 7.674, 16.715], [4.278, 8.305, 21.359], [4.309, 3.049, 23.309], [0.413, 5.901, 16.018], [5.569, 3.906, 10.882], [1.431, 7.051, 10.443], [0.873, 8.857, 12.387], [4.783, 2.928, 12.448], [8.519, 2.351, 15.598], [9.882, 10.591, 15.074], [4.722, 9.589, 14.573], [9.259, 5.029, 14.918], [3.703, 10.189, 16.459], [6.244, 6.679, 13.859], [6.693, 4.392, 13.933], [2.854, 9.279, 13.498], [7.714, 10.416, 12.873], [8.939, 4.649, 12.906], [2.357, 2.926, 14.032], [4.071, 4.56, 17.806], [9.619, 6.862, 17.672], [9.196, 8.644, 13.233]]}, "notes_on_the_results": {"known_limit": "Where our DFT code holds a lanthanide's 4f shell in the core, it uses pslibrary's PAW files with an added f projector. That projector was set by agreement with VASP, so a repeat in VASP isn't wholly independent. "}, "run_times": ["melt and quench of 2 cells with the learned potential PET-MAD, 64 runs (163 atoms): 2,876 to 5,284 s each on 4 vCPUs (AMD EPYC, Intel Xeon).", "r²SCAN relaxation in our DFT code, 128 runs (163 atoms): 132 to 1,214 s each on 16 vCPUs (AMD EPYC, Intel Xeon).", "HSE06 single point in our DFT code, 4 runs (163 atoms): 536 to 1,090 s each on 16 vCPUs (AMD EPYC, Intel Xeon)."]}